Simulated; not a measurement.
{"formula": "MnC12N4H8Se2Cl2", "space_group": "P-1", "property": "electric field gradients and quadrupole couplings", "method": {"name": "r²SCAN+rVV10", "program": "dft", "known_error": "In our tests on 74 crystals, none a known magnet or with a U, 83 quadrupole couplings lay typically 10% from the measured ones, but small ones can be far off, and in four salts with nearly degenerate d orbitals Fe's Mössbauer splittings were mostly 1.6 to 3 times too large."}, "notes": ["The gradients are for atoms at rest. Vzz is the tensor's principal value of largest size. A coupling is the size of eQVzz/h, for the isotope's tabulated quadrupole moment Q (Stone, IAEA, INDC(NDS)-0833, 2021). A site's number counts its element's sites in the structure's order.", "The gradients are those of the magnetic state, whose order, uneven filling of the orbitals or slight distortion can give a site a gradient or an asymmetry that the structure's symmetry forbids. Where it makes a site's atoms differ, the largest is given. An NQR line leaves out the hyperfine field of that order, which would split it.", "Our tests had no ²H, and no ¹⁴N in a molecule. Where water or a CH₃, NH₃ or NH₄ group turns, a measured coupling is an average, and can be far smaller.", "The remaining notes are on the crystal's structure and ground state.", "Without a U, the gap in r²SCAN+rVV10 of a compound with moments on an open d shell can be several times too narrow.", "r²SCAN+rVV10 can choose the wrong magnetic order, or give one to a crystal that really has none."], "caution": "Some of these results are doubtful; see the notes after them.", "structure": {"cell": {"a": 3.693, "b": 9.228, "c": 10.59, "alpha": 79.65, "beta": 82.22, "gamma": 82.74}, "sites": [["Mn", "1a", 0, 0, 0], ["C", "2i", 0.0635, 0.5066, 0.6842], ["C", "2i", 0.0593, 0.3545, 0.1363], ["C", "2i", 0.0739, 0.4803, 0.1858], ["C", "2i", 0.0934, 0.7675, 0.7821], ["C", "2i", 0.2078, 0.6217, 0.6015], ["C", "2i", 0.2217, 0.7556, 0.6482], ["N", "2i", 0.1335, 0.8967, 0.8161], ["N", "2i", 0.3535, 0.8744, 0.5759], ["H", "2i", 0.0519, 0.4023, 0.652], ["H", "2i", 0.1672, 0.3452, 0.0377], ["H", "2i", 0.195, 0.5737, 0.1255], ["H", "2i", 0.3136, 0.6145, 0.502], ["Se", "2i", 0.3326, 0.0133, 0.6742], ["Cl", "2i", 0.4911, 0.1687, 0.8959]], "relaxed_in": "r²SCAN+rVV10", "starting_structure": "a measured one from the Crystallography Open Database"}, "values": {"sites": {"Mn": {"Vzz_1e21_V_per_m2": -1.95, "asymmetry": 0.81, "isotope": "55Mn", "quadrupole_coupling_size_MHz": 15.5, "highest_NQR_line_MHz": 4.24}, "C1": {"Vzz_1e21_V_per_m2": 3.09, "asymmetry": 0.18}, "C2": {"Vzz_1e21_V_per_m2": 2.66, "asymmetry": 0.51}, "C3": {"Vzz_1e21_V_per_m2": 3.4, "asymmetry": 0.2}, "C4": {"Vzz_1e21_V_per_m2": -2.4, "asymmetry": 0.96}, "C5": {"Vzz_1e21_V_per_m2": 2.41, "asymmetry": 0.49}, "C6": {"Vzz_1e21_V_per_m2": 2.29, "asymmetry": 0.89}, "N1": {"Vzz_1e21_V_per_m2": -5.15, "asymmetry": 0.52, "isotope": "14N", "quadrupole_coupling_size_MHz": 2.54, "highest_NQR_line_MHz": 2.24}, "N2": {"Vzz_1e21_V_per_m2": -7.06, "asymmetry": 0.12, "isotope": "14N", "quadrupole_coupling_size_MHz": 3.49, "highest_NQR_line_MHz": 2.72}, "H1": {"Vzz_1e21_V_per_m2": 2.88, "asymmetry": 0.05, "isotope": "2H", "quadrupole_coupling_size_MHz": 0.199, "highest_NQR_line_MHz": 0.152}, "H2": {"Vzz_1e21_V_per_m2": 2.84, "asymmetry": 0.06, "isotope": "2H", "quadrupole_coupling_size_MHz": 0.196, "highest_NQR_line_MHz": 0.15}, "H3": {"Vzz_1e21_V_per_m2": 2.82, "asymmetry": 0.05, "isotope": "2H", "quadrupole_coupling_size_MHz": 0.195, "highest_NQR_line_MHz": 0.149}, "H4": {"Vzz_1e21_V_per_m2": 2.89, "asymmetry": 0.06, "isotope": "2H", "quadrupole_coupling_size_MHz": 0.2, "highest_NQR_line_MHz": 0.153}, "Se": {"Vzz_1e21_V_per_m2": 45.3, "asymmetry": 0.59}, "Cl": {"Vzz_1e21_V_per_m2": -4.9, "asymmetry": 0.51, "Vzz_axis": "at 16° to the line to its nearest atom, an H", "isotope": "35Cl", "quadrupole_coupling_size_MHz": 9.68, "highest_NQR_line_MHz": 5.05}}}, "ground_state": {"method": "r²SCAN+rVV10", "program": "dft", "energy_above_hull_meV_per_atom": 302, "magnetic_order": "antiferromagnetic"}, "notes_on_the_results": {"notes": ["By Löwdin's projections, Cl's p orbital along the axis of Vzz holds 1.92 electrons, and the two across it 1.87 each on average. These counts move charge from anions to cations, so they compare only between sites with like neighbours, and to about 0.03 electron. In our tests an imbalance of under 0.2 electron followed the gradient poorly.", "Where the asymmetry is near 1, Vzz's sign and axis say little."]}, "run_times": {"this_property": ["r²SCAN+rVV10 single point with electric field gradients (58 atoms, 60 k-points, spin-polarised): 64 s on 16 vCPUs (AMD EPYC).", "r²SCAN+rVV10 single point (58 atoms, 60 k-points, spin-polarised): 1.8 min on 16 vCPUs (AMD EPYC).", "Together these used 46 vCPU-minutes."]}}